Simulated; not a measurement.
{"molecule": "Si3H8", "what": "The cross section and rate for the ionisation of trisilane by electrons, with its polarisability, in the gas", "formula": "H8Si3", "ligands": {"SiH3": "silyl"}, "about": "Each species is calculated as one molecule in vacuum, in its lowest form found. Molecules are chosen to fill series, and some have never been made.", "series": ["The ions of silanes, in the gas", "The ions of SiH2X2, in the gas", "The ions of SiHₙ(SiH3)2, in the gas", "The ions of SiH₄₋ₙ(SiH3)ₙ, in the gas", "The ions of SiH2(SiH3)ₙ, in the gas"], "method": {"structure": "The lowest form found of the neutral, a singlet, from starts that the learned potential OrbMol-v2 proposed. It was relaxed in ωB97X-D3(BJ), in PySCF.", "cross_section": "The binary-encounter-Bethe (BEB) model of Kim and Rudd (Phys. Rev. A 50, 3954), a formula with no fitted constant, on the binding and kinetic energies of Hartree–Fock orbitals from PySCF 2.15.1. Those are in def2-TZVP. The level with the largest share (96%) of the orbital that ωB97X-D3(BJ)'s ion lacks is moved to ωB97M-V's vertical ionisation energy, as is any that lies above that, and the others keep Hartree–Fock's energies, which are often too deep. The rates depend strongly on those levels, so they're rougher than the peak. It's the total over all the ions that a collision gives, but leaves out excitation followed by autoionisation. Orbitals of like energies are listed together. Atoms beyond Ne have that basis uncontracted, and SBKJC core potentials, after Huo and Kim (Chem. Phys. Lett. 319, 576). Ionisation from those cores is left out.", "on_G₀W₀'s_levels": "The same sum, on ωB97X-D3(BJ)'s orbitals in that basis, with their binding energies from PySCF's G₀W₀ (density-fitted, by analytic continuation), and with no level moved. Each estimates a band of the photoelectron spectrum, without spin–orbit coupling, though beyond about 20 eV a real band often breaks up into satellites. Levels that DFT puts deeper than 40 eV only keep DFT's energies, and are marked so. A level's make-up is Löwdin's, in the free atoms' orbitals.", "dipole_and_polarisability": "ωB97M-V without its VV10 term, in PySCF, with all electrons in x2c-TZVPPall and diffuse functions. The polarisability is the electronic part alone, from the dipole in small static fields."}, "checks_against_measurements": ["On 13 measured peak cross sections of main-group molecules (etchants, CO2 and halides of Si, Ga, Ge and Sn), BEB on Hartree–Fock's levels is off by a mean of 1.54 Å² (20.6%), and it misses the limits that were set beforehand (20% in values, 50% in their differences, and 85% of those with the right sign). Its mean signed error is -9.8%, and its largest is 3.71 Å². Its differences between related molecules are 38% off, and 10 of the 11 that are clearly not zero have the right sign. On those 13, BEB on G₀W₀'s levels is off by 22.7%, and misses the limits too. On 7 more (alcohols, oxides of nitrogen and C2H2), which are too few to judge, the two are off by 12.5% and 20.6%, or 16.1% and 19.5% with a rough value for SiMe4.", "The rates, and the cross sections away from the peak, aren't checked.", "On 240 measured photoelectron bands up to 20 eV, of 50 small closed-shell molecules with no metal (matched in order), G₀W₀ is off by a mean of 0.24 eV (1.6%) and at most 1.0 eV, which passes the limit of 3% that was set beforehand. On 58 measured first bands of closed shells, many with heavy atoms, G₀W₀ is off by a mean of 0.15 eV (1.3%) and at most 0.5 eV, which passes the limit of 3% that was set beforehand. Radicals' aren't checked.", "On 16 measured polarisabilities (of hydrides, halides, three metallocenes and OsO4), ωB97M-V is off by a mean of 0.31 Å³ (3.6%), which passes the limit of 6% that was set beforehand, as do its trends. It had no case like this one, so this counts as unchecked."], "vertical_ionisation_energy_eV": {"ωB97M-V": 9.98, "PBE0-D3(BJ)": 9.84, "r²SCAN-D4": 9.78, "B2GP-PLYP-D3(BJ)": 9.93, "CCSD(T)": 10.06}, "Hartree–Fock_orbitals_[binding_eV,kinetic_eV,electrons]": [[10.5, 13.9, 2, "moved to the ionisation energy"], [11.6, 14.4, 2], [12.8, 15.4, 2], [13.2, 14.6, 4], [13.5, 13.7, 2], [13.9, 13.1, 2], [17.8, 10.6, 2], [19.5, 8.8, 2], [21.0, 6.8, 2]], "BEB_cross_section_Å²": {"10 eV": 0.00447, "12 eV": 0.469, "15 eV": 2.23, "20 eV": 5.63, "30 eV": 10.1, "50 eV": 12.8, "70 eV": 12.8, "100 eV": 11.8, "200 eV": 8.63, "500 eV": 4.75, "1000 eV": 2.8}, "its_peak": {"eV": 59, "Å²": 12.9}, "BEB_rate_coefficient_for_Maxwellian_electrons_m³_per_s": {"kT = 2 eV": {"value": 3.3e-16, "with_the_methods'_highest_and_lowest_ionisation_energies": [3.2e-16, 3.5e-16]}, "kT = 3 eV": {"value": 2.9e-15, "with_the_methods'_highest_and_lowest_ionisation_energies": [2.8e-15, 3e-15]}, "kT = 5 eV": {"value": 2e-14, "with_the_methods'_highest_and_lowest_ionisation_energies": [1.9e-14, 2e-14]}, "kT = 10 eV": {"value": 1e-13, "with_the_methods'_highest_and_lowest_ionisation_energies": [1e-13, 1e-13]}}, "on_G₀W₀'s_levels": {"G₀W₀_levels_[binding_eV,kinetic_eV,electrons,make-up]": [[10.2, 13.9, 2, "79% Si 3p"], [11.1, 14.6, 2, "58% Si 3p, 36% H 1s"], [12.2, 15.6, 2, "64% H 1s, 33% Si 3p"], [12.6, 14.6, 4, "58% H 1s, 39% Si 3p"], [12.9, 13.5, 2, "52% H 1s, 44% Si 3p"], [13.2, 13.0, 2, "50% H 1s, 46% Si 3p"], [16.5, 10.6, 2, "46% H 1s, 36% Si 3s"], [17.9, 8.8, 2, "50% Si 3s, 40% H 1s"], [19.0, 6.7, 2, "64% Si 3s, 29% H 1s"]], "BEB_cross_section_Å²": {"12 eV": 0.464, "15 eV": 2.64, "20 eV": 6.43, "30 eV": 11.2, "50 eV": 13.8, "70 eV": 13.7, "100 eV": 12.6, "200 eV": 9.15, "500 eV": 5.01, "1000 eV": 2.95}, "its_peak": {"eV": 57, "Å²": 13.9}, "BEB_rate_coefficient_for_Maxwellian_electrons_m³_per_s": {"kT = 2 eV": 3.7e-16, "kT = 3 eV": 3.3e-15, "kT = 5 eV": 2.2e-14, "kT = 10 eV": 1.1e-13}, "agreement": "Its first level, at 10.23 eV, is 3% above ωB97M-V's vertical ionisation energy. Its peak is 8% above that on Hartree–Fock's levels, and its rate at kT = 3 eV is 13% above theirs."}, "in_ωB97M-V": {"dipole_moment_D": 0.11, "mean_polarisability_Å³": 13.8}, "atoms_in_ωB97X-D3(BJ)_Å": "Si 0.000 0.000 0.000; H -1.117 0.181 0.965; H 0.281 -1.455 -0.121; Si 1.896 1.102 0.783; H 1.614 2.555 0.910; H 2.313 0.579 2.108; H 3.015 0.920 -0.176; Si -0.613 0.855 -2.078; H -1.823 0.174 -2.603; H 0.499 0.670 -3.044; H -0.897 2.308 -1.957", "run_times": ["ωB97X-D3(BJ) relaxations of a neutral species, with its vibrations, and its single points in four functionals and with spin–orbit coupling, and its ions at that structure, its Hartree–Fock orbitals and its dipole in small fields, in PySCF (11 atoms): 335 s on 4 vCPUs (AMD EPYC).", "ωB97X-D3(BJ) single points of a neutral and its cation, with the neutral's Hartree–Fock orbitals and G0W0 levels, in PySCF (11 atoms): 44 s on 4 vCPUs (Intel Xeon)."]}